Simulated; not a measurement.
{"material": "amorphous SiO₂/largely crystalline HfO₂ with an oxide layer of 75% W and 25% Na", "family": "dipole layers between amorphous silica and largely crystalline hafnia", "design": {"dopant": "W", "codopant": "Na", "share": 25}, "added_cations_1e14_per_cm2": {"Na": 1.81, "W": 5.44}, "method": "Learned potentials made this structure. NEP89 quenched the two films, and PET-MAD relaxed them, and then, with every mass set to 25 u, melted the middle of the stack at 5000 K, held it at 3200 K for 4.5 ps, cooled it to 1400 K in 9 ps and then to 100 K, and relaxed it. r²SCAN at 500 eV (PAW, Γ point, dipole correction) then relaxed it for up to 12 steps, towards 0.12 eV/Å. Atoms tagged 0 stayed where the potentials put them, and those tagged 2 moved as one body. The undoped stacks' and crystalline oxides' values were calculated beforehand in the DFT code, with the same PAW files. A threshold shift is the vacuum step of a blank, which is the same stack with a layer of HfO₂, less this stack's.", "check_against_measurements": "This method missed its check: for six elements, differences between mean shifts were 0.32 V off, where 0.25 was allowed and predicting no change gives 0.44. That supports a large change's direction, and not its size. The other quantities are unchecked. No measured shift was compared for Na. No measured shift was compared for W.", "limits": "There is no silicon channel, gate metal or fixed charge, and the layer was put at the interface by hand. The potentials have no explicit long-range electrostatics. PET-MAD's energies favour large dipoles more than r²SCAN's do, so it probably exaggerates differences between layers. The slab's free faces can set its gap. The melt's height is fixed by an assumed volume for each oxide, which the added thickness mostly repeats.", "note": "This is one small glass. Its step scatters from glass to glass by 0.6 to 1.2 V, depending on the layer, so only the mean of many is a prediction. A state's shares are as the DFT code divides it among the atoms, and another division would give other shares.", "zero_of_the_shifts": "The blank only adds HfO₂ to HfO₂, which should shift nothing, yet its vacuum step lies 0.26 ± 0.05 V from that of the stack with no layer, for an unknown cause. So the zero of these shifts is unsure by about that much, and those from the blank were mostly more negative than the measured ones.", "threshold_shift_of_all_cells_V": {"mean": -0.614, "standard_error": 0.08, "cells": 126, "mean_from_the_stack_with_no_layer": -0.355}, "r2SCAN": {"vacuum_step_hafnia_less_silica_eV": -0.883, "slab_gap_eV": 3.485, "highest_filled_state_shares": {"O": 0.95, "Si": 0.0, "Hf": 0.04, "W": 0.01, "Na": 0.0}, "lowest_empty_state_shares": {"O": 0.39, "Si": 0.0, "Hf": 0.08, "W": 0.53, "Na": 0.0}, "threshold_shift_V": -1.116, "largest_force_left_eV_per_angstrom": 0.114, "dopants": {"Na": {"effective_coordination_number": 3.46, "oxygen_bond_angstrom": 2.302, "share_of_its_oxygens_on_Si": 0.14, "share_of_its_oxygens_on_Hf": 0.29}, "W": {"effective_coordination_number": 4.12, "oxygen_bond_angstrom": 1.805, "share_of_its_oxygens_on_Si": 0.0, "share_of_its_oxygens_on_Hf": 0.72}}, "Si_O_Si_bridges": 48, "oxygens_on_one_Si": 0, "O_O_bonds": 0}, "HSE06_on_that_structure": {"vacuum_step_hafnia_less_silica_eV": -1.003, "slab_gap_eV": 4.574}, "structure_from_the_learned_potentials": {"cell_angstrom": [10.5, 10.5, 30.0], "elements": "O O O O Si O O Si O O O Si O O Si O O Si O O O O O O O O O O Si O Si O Si O O Si O Si O O O O Si O Si O O Si O O Si Si Si O O Si O O O O O Si Si O Si Si O Si Si Si O O O O O O O O O O O Hf Hf O Hf Hf O O O O O O O O O O O O O Hf O Hf O Hf O O O Hf O O O O Hf O O O O O Hf O Hf O Hf Hf Hf Hf Hf Hf Hf Hf O O O Hf Hf O O Hf O O O Hf O Hf O W O O W O Na O W O O O O O O W O O O O W W O O Na O O", "tags": "101111010100111100110011010010011000100010010101010101110000000101001001112111112221212111222121222222121211122211112212112111112122122222221112111111111111111111111111111", "positions_angstrom": [[1.273, 1.959, 9.807], [8.316, 8.392, 5.363], [4.854, 3.947, 11.639], [1.081, 0.418, 11.866], [1.388, 1.947, 11.437], [8.713, 4.713, 12.118], [6.318, 6.711, 5.185], [4.417, 2.379, 11.516], [1.421, 1.264, 5.438], [6.628, 0.581, 10.022], [6.534, 1.057, 5.864], [5.37, 5.598, 5.876], [4.53, 9.415, 10.278], [4.363, 5.072, 9.442], [8.536, 8.846, 11.419], [0.207, 2.912, 11.994], [9.181, 1.003, 5.505], [1.27, 0.757, 8.736], [7.707, 10.084, 12.15], [8.182, 2.135, 11.597], [0.269, 9.429, 5.639], [5.67, 9.144, 5.671], [8.087, 7.425, 12.076], [3.285, 7.437, 9.064], [2.613, 5.385, 7.48], [6.618, 5.652, 10.829], [7.86, 4.992, 8.041], [8.038, 2.604, 7.221], [5.035, 5.375, 10.878], [3.978, 0.631, 5.639], [2.709, 4.539, 6.095], [9.088, 6.175, 9.992], [3.643, 8.058, 10.531], [3.137, 3.019, 6.392], [5.168, 0.045, 7.937], [8.206, 8.943, 8.264], [1.154, 9.833, 9.5], [0.126, 0.5, 6.022], [1.202, 4.577, 5.503], [2.591, 0.856, 7.809], [2.852, 2.382, 11.95], [9.595, 8.329, 7.685], [6.825, 8.054, 5.946], [4.366, 6.824, 11.357], [2.78, 1.459, 6.308], [4.329, 1.616, 10.046], [8.992, 4.563, 5.701], [8.118, 5.995, 11.299], [10.44, 6.802, 5.711], [5.658, 1.494, 12.256], [10.389, 5.257, 6.184], [1.05, 9.515, 11.084], [3.793, 6.082, 8.32], [10.151, 8.866, 11.568], [9.393, 3.627, 9.811], [7.062, 0.99, 11.521], [3.939, 5.173, 5.208], [8.042, 10.459, 7.698], [7.034, 8.044, 7.575], [0.086, 0.824, 7.634], [4.993, 6.322, 7.277], [9.786, 8.22, 6.07], [7.77, 4.099, 6.691], [8.158, 8.887, 9.856], [9.235, 4.966, 8.91], [5.106, 0.269, 9.526], [6.305, 4.276, 6.033], [5.329, 0.082, 6.314], [9.254, 3.338, 11.409], [7.97, 1.132, 6.586], [10.423, 5.112, 7.818], [2.306, 8.503, 11.396], [3.376, 2.853, 18.177], [7.96, 0.978, 17.556], [5.774, 7.08, 24.761], [4.642, 0.322, 21.158], [2.977, 0.299, 18.432], [10.119, 3.616, 21.17], [4.697, 6.937, 21.211], [2.05, 6.692, 20.898], [8.537, 1.828, 22.999], [1.817, 8.825, 24.388], [4.403, 0.076, 23.288], [0.362, 1.237, 18.447], [9.65, 3.578, 23.288], [6.646, 1.595, 20.85], [5.815, 5.323, 22.805], [1.606, 2.77, 19.911], [7.017, 3.669, 20.984], [1.726, 4.535, 16.288], [8.216, 7.074, 24.814], [2.964, 0.076, 24.812], [3.288, 5.327, 23.0], [7.205, 10.205, 20.954], [0.523, 7.078, 24.76], [3.54, 3.523, 21.232], [5.774, 3.576, 24.763], [0.566, 8.824, 22.802], [2.965, 3.576, 24.815], [1.816, 5.326, 24.387], [8.216, 0.075, 24.812], [7.069, 8.825, 24.389], [1.925, 1.503, 16.385], [1.817, 1.824, 24.388], [8.398, 8.368, 18.494], [0.565, 5.327, 22.801], [1.867, 0.347, 20.814], [1.448, 8.728, 20.819], [2.122, 5.058, 19.068], [3.287, 1.827, 22.999], [8.539, 8.825, 22.998], [8.536, 5.327, 22.998], [5.981, 0.587, 17.324], [3.008, 6.968, 17.381], [6.72, 9.311, 16.34], [10.014, 7.521, 21.126], [8.215, 3.578, 24.815], [5.815, 1.818, 22.806], [1.333, 3.139, 17.781], [0.564, 1.817, 22.804], [3.362, 1.651, 20.027], [7.143, 6.628, 16.649], [7.067, 1.824, 24.39], [6.349, 5.655, 20.792], [1.739, 4.6, 20.968], [0.091, 1.568, 20.512], [3.507, 6.608, 19.392], [5.222, 3.635, 17.877], [4.402, 3.577, 23.292], [5.381, 8.916, 20.541], [2.965, 7.076, 24.813], [5.815, 8.824, 22.805], [8.285, 5.604, 20.002], [9.653, 0.077, 23.286], [7.068, 5.326, 24.39], [3.287, 8.826, 22.998], [0.524, 3.578, 24.757], [4.402, 7.078, 23.289], [5.775, 0.077, 24.761], [0.524, 0.076, 24.76], [9.843, 10.296, 21.16], [8.627, 8.74, 20.475], [5.81, 2.379, 16.552], [9.653, 7.077, 23.286], [8.549, 1.966, 20.008], [1.481, 10.191, 17.612], [0.848, 9.0, 18.868], [7.323, 3.815, 18.263], [6.852, 8.011, 17.611], [2.969, 6.492, 14.541], [6.557, 10.208, 14.26], [10.123, 2.711, 16.328], [9.237, 1.178, 16.29], [5.47, 1.897, 19.235], [4.684, 0.171, 15.765], [2.198, 9.285, 16.311], [8.381, 1.056, 14.783], [10.083, 3.976, 18.569], [5.889, 9.747, 18.777], [8.566, 3.892, 19.522], [7.051, 7.609, 20.877], [10.333, 10.238, 16.377], [3.355, 8.617, 19.963], [2.716, 0.18, 13.811], [3.054, 5.725, 16.095], [3.27, 1.145, 15.142], [4.63, 4.94, 16.381], [5.496, 7.385, 18.713], [2.272, 8.534, 14.094], [3.794, 2.639, 14.482], [5.012, 5.07, 19.416]]}, "structure_after_r2SCAN": {"cell_angstrom": [10.5, 10.5, 30.0], "elements": "O O O O Si O O Si O O O Si O O Si O O Si O O O O O O O O O O Si O Si O Si O O Si O Si O O O O Si O Si O O Si O O Si Si Si O O Si O O O O O Si Si O Si Si O Si Si Si O O O O O O O O O O O Hf Hf O Hf Hf O O O O O O O O O O O O O Hf O Hf O Hf O O O Hf O O O O Hf O O O O O Hf O Hf O Hf Hf Hf Hf Hf Hf Hf Hf O O O Hf Hf O O Hf O O O Hf O Hf O W O O W O Na O W O O O O O O W O O O O W W O O Na O O", "tags": "101111010100111100110011010010011000100010010101010101110000000101001001112111112221212111222121222222121211122211112212112111112122122222221112111111111111111111111111111", "positions_angstrom": [[1.315, 1.926, 9.847], [8.316, 8.392, 5.363], [4.854, 3.944, 11.624], [1.233, 0.372, 11.941], [1.447, 1.91, 11.484], [8.756, 4.69, 12.11], [6.318, 6.711, 5.185], [4.45, 2.363, 11.533], [1.421, 1.264, 5.438], [6.646, 0.552, 10.025], [6.534, 1.057, 5.864], [5.37, 5.598, 5.876], [4.547, 9.399, 10.267], [4.39, 5.077, 9.43], [8.57, 8.833, 11.404], [0.239, 2.872, 11.992], [9.181, 1.003, 5.505], [1.27, 0.757, 8.736], [7.756, 10.069, 12.153], [8.231, 2.095, 11.576], [0.269, 9.429, 5.639], [5.67, 9.144, 5.671], [8.134, 7.414, 12.081], [3.293, 7.438, 9.049], [2.613, 5.385, 7.48], [6.646, 5.637, 10.843], [7.86, 4.992, 8.041], [8.038, 2.604, 7.221], [5.059, 5.366, 10.872], [3.978, 0.631, 5.639], [2.709, 4.539, 6.095], [9.098, 6.172, 9.99], [3.665, 8.044, 10.517], [3.137, 3.019, 6.392], [5.168, 0.045, 7.937], [8.206, 8.943, 8.264], [1.162, 9.846, 9.524], [0.126, 0.5, 6.022], [1.202, 4.577, 5.503], [2.591, 0.856, 7.809], [2.901, 2.355, 12.033], [9.595, 8.329, 7.685], [6.825, 8.054, 5.946], [4.392, 6.817, 11.343], [2.78, 1.459, 6.308], [4.333, 1.599, 10.06], [8.992, 4.563, 5.701], [8.147, 5.976, 11.309], [10.44, 6.802, 5.711], [5.708, 1.512, 12.226], [10.389, 5.257, 6.184], [1.105, 9.502, 11.111], [3.793, 6.082, 8.32], [10.175, 8.889, 11.546], [9.409, 3.622, 9.803], [7.086, 0.968, 11.525], [3.939, 5.173, 5.208], [8.042, 10.459, 7.698], [7.034, 8.044, 7.575], [0.086, 0.824, 7.634], [4.993, 6.322, 7.277], [9.786, 8.22, 6.07], [7.77, 4.099, 6.691], [8.158, 8.866, 9.853], [9.235, 4.966, 8.91], [5.119, 0.26, 9.534], [6.305, 4.276, 6.033], [5.329, 0.082, 6.314], [9.29, 3.311, 11.402], [7.97, 1.132, 6.586], [10.423, 5.112, 7.818], [2.324, 8.448, 11.371], [4.426, 2.441, 18.478], [8.835, 0.472, 17.691], [6.874, 6.607, 25.068], [5.746, -0.12, 21.448], [4.164, -0.156, 18.66], [11.187, 3.139, 21.477], [5.788, 6.464, 21.514], [3.135, 6.237, 21.234], [9.636, 1.356, 23.305], [2.916, 8.353, 24.694], [5.503, -0.396, 23.594], [1.515, 0.784, 18.774], [10.75, 3.106, 23.594], [7.708, 1.106, 21.123], [6.915, 4.851, 23.112], [2.691, 2.324, 20.232], [8.089, 3.172, 21.259], [2.741, 4.126, 16.615], [9.316, 6.602, 25.12], [4.064, -0.396, 25.118], [4.387, 4.854, 23.306], [8.307, 9.74, 21.283], [1.623, 6.606, 25.066], [4.635, 3.058, 21.537], [6.874, 3.103, 25.069], [1.666, 8.352, 23.109], [4.064, 3.103, 25.122], [2.916, 4.853, 24.694], [9.315, -0.397, 25.118], [8.168, 8.353, 24.695], [2.96, 1.076, 16.681], [2.916, 1.352, 24.694], [9.425, 7.982, 18.783], [1.664, 4.854, 23.108], [2.973, -0.102, 21.102], [2.543, 8.278, 21.135], [3.188, 4.61, 19.396], [4.387, 1.355, 23.305], [9.638, 8.353, 23.305], [9.636, 4.855, 23.304], [6.81, 0.103, 17.55], [4.022, 6.54, 17.723], [7.551, 8.821, 16.602], [11.083, 7.051, 21.428], [9.315, 3.105, 25.121], [6.914, 1.346, 23.112], [2.4, 2.704, 18.089], [1.664, 1.345, 23.11], [4.444, 1.207, 20.324], [8.224, 6.188, 17.002], [8.167, 1.352, 24.696], [7.432, 5.179, 21.097], [2.81, 4.142, 21.29], [1.178, 1.106, 20.825], [4.58, 6.147, 19.716], [6.273, 3.189, 18.151], [5.501, 3.105, 23.598], [6.47, 8.461, 20.833], [4.064, 6.603, 25.119], [6.915, 8.352, 23.111], [9.339, 5.106, 20.274], [10.753, -0.395, 23.593], [8.167, 4.854, 24.696], [4.387, 8.354, 23.304], [1.624, 3.106, 25.064], [5.502, 6.606, 23.595], [6.874, -0.395, 25.067], [1.623, -0.396, 25.066], [10.965, 9.816, 21.456], [9.712, 8.279, 20.77], [6.773, 1.916, 16.81], [10.753, 6.604, 23.592], [9.631, 1.479, 20.259], [2.582, 9.772, 17.925], [1.973, 8.564, 19.167], [8.399, 3.321, 18.506], [7.871, 7.59, 17.915], [3.939, 6.154, 14.887], [7.588, 9.735, 14.516], [11.083, 2.176, 16.629], [10.209, 0.646, 16.524], [6.512, 1.456, 19.509], [5.624, -0.168, 15.791], [3.24, 8.889, 16.575], [9.501, 0.449, 14.942], [11.151, 3.516, 18.864], [6.993, 9.328, 19.087], [9.621, 3.395, 19.784], [8.132, 7.138, 21.145], [11.362, 9.771, 16.764], [4.44, 8.164, 20.293], [3.383, -0.185, 13.978], [4.064, 5.328, 16.413], [4.122, 0.739, 15.269], [5.639, 4.521, 16.672], [6.516, 6.972, 19.01], [2.985, 8.146, 14.429], [4.515, 2.278, 14.62], [6.107, 4.624, 19.701]]}, "run_times": ["melt and quench of 2 cells with the learned potential PET-MAD, 64 runs (171 atoms): 2,325 to 6,696 s each on 4 vCPUs (AMD EPYC, Intel Xeon).", "r²SCAN relaxation, 127 runs (171 atoms): 141 to 1,203 s each on 16 vCPUs (AMD EPYC, Intel Xeon).", "HSE06 single point, 4 runs (171 atoms): 728 to 1,085 s each on 16 vCPUs (AMD EPYC, Intel Xeon)."]}